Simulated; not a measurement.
{"formula": "NaCuInBr6", "space_group": "C2", "property": "refractive index and optical absorption", "method": {"name": "r²SCAN+rVV10 by independent particles, moved to HSE06's gap, without excitons, local fields, phonons or spin–orbit coupling", "program": "dft", "known_error": "We have no test on magnets, and in our tests on 54 other crystals with direct gaps over 1.2 eV, it missed the refractive index measured below the gap by 3% on average."}, "notes": ["Spin–orbit coupling, which is left out, may change the gap and this spectrum.", "The onsets share the error of HSE06's gap. In our tests on 44 magnetic insulators of 3d metals, HSE06 missed the measured gap, mostly an edge of absorption, by 0.7 eV on average, and was usually too wide.", "The remaining notes are on the crystal's structure and ground state.", "Without a U, the gap in r²SCAN+rVV10 of a compound with moments on an open d shell can be several times too narrow.", "r²SCAN+rVV10 can choose the wrong magnetic order, or give one to a crystal that really has none."], "caution": "Some of these results are doubtful; see the notes after them.", "structure": {"cell": {"a": 6.551, "b": 11.906, "c": 6.425, "beta": 92.17}, "sites": [["Na", "2a", 0, 0, 0], ["Cu", "2b", 0, 0.6674, 0.5], ["In", "2b", 0, 0.3406, 0.5], ["Br", "4c", 0.1483, 0.5028, 0.266], ["Br", "4c", 0.1732, 0.8156, 0.2522], ["Br", "4c", 0.1928, 0.1765, 0.2767]], "relaxed_in": "r²SCAN+rVV10", "starting_structure": "a calculated one from the Alexandria database"}, "values": {"refractive_index_at_long_wavelengths": 2.0, "electronic_permittivity": 4.0, "refractive_index_at_589_nm": 2.07, "refractive_index_at_589_nm_by_polarisation": {"along b": 1.92, "at 29° from c": 2.06, "at 31° from a": 2.23}, "birefringence_at_long_wavelengths": 0.121, "birefringence_at_589_nm": 0.31, "abbe_number": null, "onset_of_direct_absorption_at_1_per_μm_eV": 1.98, "onset_above_band_gap_eV": 0.06, "onset_of_direct_absorption_at_10_per_μm_eV": 2.72, "direct_absorption_at_589_nm_per_μm": 7.3, "efficiency_of_an_ideal_solar_cell_0.5_μm_thick_by_direct_absorption_percent": 19.0}, "ground_state": {"method": "r²SCAN+rVV10", "program": "dft", "energy_above_hull_meV_per_atom": 44, "magnetic_order": "antiferromagnetic", "kind_of_order_is_decided_in_this_method": false}, "notes_on_the_results": {"notes": ["Every transition is moved up by 1.48 eV, which makes the least direct gap 1.95 eV, as in HSE06. The band gap in HSE06 is 1.92 eV, and without phonons nothing is absorbed between the two.", "The transition across r²SCAN+rVV10's least direct gap is forbidden or nearly so: its Kane energy 2|p|²/m is under 0.01 eV. No transition at that point up to 3.0 eV higher has a mean Kane energy of 1 eV.", "Some polarisation reaches 1 per μm at 1.97 eV, and at 2.37 eV all of them do, a spread of 0.40 eV. The first polarisation lies at 3° from a and the last at 30° from a, 34° apart. In between, the strongest absorption falls back to 0.01 per μm, at 2.22 eV.", "Up to 9 eV, the mean ε₂, smoothed by 0.1 eV, has 5 peaks, of which the lowest in energy and the most prominent are 0.62 at 2.1 eV, 1.6 at 2.8 eV, 1.4 at 4.9 eV and 2.1 at 6.7 eV.", "Light of 589 nm lies above the direct gap, so the index there is the real part of a complex one, which we haven't tested and which can change fast with the wavelength. The mean index rises by 0.0984 from 656 to 486 nm, for an Abbe number of 10.6, which doesn't count, since the crystal absorbs at or near those wavelengths.", "Sunlight (AM1.5G) offers 16.4 mA/cm² above the band gap of 1.92 eV, of which a film 500 nm thick on a mirror, with no reflection at its front, absorbs 12.8. With only the radiative loss of a perfect absorber with that gap, a film's efficiency would be 19.0%. That is as uncertain as the absorption near the edge.", "The shift exceeds the gap that it corrects, so the strength of the absorption near the edge is uncertain. Where that absorption is strong, the index is uncertain too, even at long wavelengths. In a magnet one shift for all transitions is crude, and those within an ion's own shell, which colour many such crystals, are missing.", "The remaining notes are on the crystal's structure and ground state.", "The crystal's relaxation began in space group P312 with 9 atoms in the primitive cell, and didn't keep that symmetry.", "The magnetic order is undecided, since the lowest states are too close to rank with confidence."]}, "run_times": {"this_property": ["HSE06 single point with band energies (18 atoms, 24 k-points, bands at 6 k-points, spin-polarised): 1.8 min on 32 vCPUs (Intel Xeon).", "r²SCAN+rVV10 single point with independent-particle optics (18 atoms, 108 k-points, 172 bands, k·p interpolation between the k-points, spin-polarised): 2.1 min on 16 vCPUs (Intel Xeon).", "r²SCAN+rVV10 single point with independent-particle optics (18 atoms, 108 k-points, 1 k-point for the optics, 24 empty bands, spin-polarised): 1.8 min on 16 vCPUs (Intel Xeon).", "Together these used 2.0 vCPU-hours."]}}